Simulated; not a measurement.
{"formula": "Ca2MgAl2", "space_group": "Immm", "property": "orbital make-up of the electronic states", "method": {"name": "r²SCAN, with Löwdin's projections of the states", "program": "our DFT code", "known_error": "In our tests on 61 crystals, our DFT code and VASP agreed within 0.05 eV on a centre and 1 point on a share nine times in ten, but another choice of orbitals often changes a share by 10 to 60% of itself, and typically moves a centre by 0.1 eV, or by 0.3 for an early metal's d and 0.7 for a metal's p."}, "notes": ["Our DFT code projects the states on free atoms' orbitals, made orthogonal by Löwdin's method, and our own script averages over energy, so counts and shares are approximate.", "A shell's centre is the mean energy of the middle 80% of its filled states, over all its element's atoms, and its marks are the means around their 10% and 90% points. Its count includes its share of the bonds, so a formally empty shell has one too.", "Energies are from the Fermi level, and states are counted down to −17 eV. A shell may have gaps between its marks, so its centre is a mean and needn't be a level. Weight in a distant band can pull a mark far out, and the centre too.", "Densities of states are of both spins, and are converged to about 5%, except beside narrow peaks and in dips. Those at the Fermi level are averaged over about 0.1 eV, so beside a steep edge they take in its tail.", "The rest of the states lies in shells that aren't named, such as most elements' outer s, or in no orbital, as between the atoms. Most metals' empty p shells aren't projected on, so their neighbours' counts and shares take in part of that weight.", "The empty d shell of Ca is projected on for the shares, and not for the counts.", "The d shell of Ca is wide enough to take in part of the neighbours' states, so its weight at the Fermi level can be too high."], "values": {"filled_shells": {"Al 3p": {"electrons_per_atom": 3.1, "centre_eV": -1.89, "lower_mark_eV": -4.6, "upper_mark_eV": -0.4}}, "states_at_the_fermi_level_per_eV_per_atom": 0.51, "mean_states_per_eV_per_atom_in_ranges_from_the_fermi_level": {"−1.5 to 0 eV": 0.56, "−0.3 to 0 eV": 0.52, "0 to 0.3 eV": 0.55, "0 to 1.5 eV": 0.64}, "shares_at_the_fermi_level_percent": {"Ca 3d": 40, "Al 3p": 39, "the rest": 22}, "states_at_the_fermi_level_per_eV_per_atom_of_its_element": {"Ca 3d": 0.5, "Al 3p": 0.49}}, "structure": {"cell": {"a": 4.724, "b": 5.867, "c": 9.638}, "sites": [["Ca", "4i", 0, 0, 0.3043], ["Mg", "2b", 0, 0.5, 0.5], ["Al", "4g", 0, 0.2656, 0]], "relaxed_in": "r²SCAN", "starting_structure": "a calculated one from the Alexandria database"}, "ground_state": {"method": "r²SCAN", "program": "our DFT code", "energy_above_hull_meV_per_atom": 73, "magnetic_order": "none"}, "notes_on_the_results": {"notes": ["Within 1.5 eV of the Fermi level the density of states, per eV and atom and averaged over about 0.1 eV, is highest (0.84) at +0.40 eV. It stays above half of that from −2.18 to +1.38 eV, which reaches beyond those 1.5 eV. Within 1.5 eV of the Fermi level it is lowest (0.36) at the upper end of that range."]}, "run_times": {"this_property": ["Our DFT code, r²SCAN single point with density of states, 2 runs (5 atoms, 9×9×9 k-mesh, 16×16×16 k-mesh for the density of states): 8 to 10 s each on 16 vCPUs (AMD EPYC).", "Of these, the runs added for the analysis of the shells (methods run: r²SCAN) used 2.1 vCPU-minutes.", "Of these, the runs added for the analysis of the Fermi level (methods run: r²SCAN) used 2.7 vCPU-minutes.", "A calculation may also rest on runs that weren't added for it."]}}